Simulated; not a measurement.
{"formula": "MnNi14Ir", "space_group": "Amm2", "property": "Mössbauer parameters", "of": {"nucleus": "193Ir"}, "method": {"name": "r²SCAN", "program": "dft", "known_error": "These runs use the DFT code's usual PAW data, as the ground state did."}, "notes": ["The hyperfine field rests on the calculated magnetic order, leaves out its orbital and dipolar parts, which can be as large, and isn't given as a value. It has hardly been tested at this nucleus, and may be several times off.", "Spin–orbit coupling is left out, which can move the gradients at and beside Ir. In our tests it moved some heavy elements' by next to nothing, and Bi's in Bi₂Se₃ by over half.", "The gradients are those of the magnetic state, whose order, uneven filling of the orbitals or slight distortion can give a site a gradient or an asymmetry that the structure's symmetry forbids.", "The remaining notes are on the crystal's structure and ground state.", "r²SCAN can give a metal moments that are too large, or that the real one lacks, and can choose the wrong order."], "structure": {"cell": {"a": 8.157, "b": 4.998, "c": 8.642}, "sites": [["Mn", "2a", 0, 0, 0], ["Ni", "2b", 0.5, 0, 0.1664], ["Ni", "2b", 0.5, 0, 0.6658], ["Ni", "4c", 0.2527, 0, 0.3317], ["Ni", "4c", 0.2539, 0, 0.8331], ["Ni", "4d", 0, 0.2499, 0.7488], ["Ni", "4e", 0.5, 0.2517, 0.9148], ["Ni", "8f", 0.2557, 0.2484, 0.0835], ["Ir", "2a", 0, 0, 0.4982]], "relaxed_in": "r²SCAN", "starting_structure": "a calculated one from the Alexandria database"}, "values": {"sites": {"Ir": {"isomer_shift_mm_per_s": 1.29, "quadrupole_splitting_mm_per_s": 0.24, "Vzz_1e21_V_per_m2": 1.55, "asymmetry": 0.3, "Vzz_axis": "along a", "contact_hyperfine_field_T": null}}}, "ground_state": {"method": "r²SCAN", "program": "dft", "energy_above_hull_meV_per_atom": 40, "magnetic_order": "ferromagnetic"}, "notes_on_the_results": {"notes": ["The parameters are for atoms at rest. Velocities are for the γ ray of 73 keV. The splitting has the sign of eQVzz, for the ground level's tabulated quadrupole moment Q of +751 mb (Stone, IAEA, INDC(NDS)-0833, 2021).", "At Ir, a coarser mesh of k-points changes the quadrupole splitting by 0.05 mm/s.", "At Ir the calculation gives a contact hyperfine field of −70.2 T, counted as positive along the crystal's net spin moment.", "By Löwdin's projections in the DFT code, Ir's d orbitals hold 8.15 electrons, and dxy + dx²−y² − (dxz + dyz)/2 − dz² is +0.03, with z along the axis of Vzz. These counts move charge from anions to cations, so they compare only between sites with like neighbours, and to about 0.03 electron. A positive imbalance makes Vzz more positive, but uneven p orbitals, which aren't counted, often outweigh it.", "The isomer shift is against Ir metal, from the density at the nucleus by a straight line that is fitted to the measured shifts of 7 sites. So few sites make the known error itself unsure, and five of them are complex ions, which we calculated in salts of our own choice."]}, "run_times": {"this_property": ["r²SCAN single point with electric field gradients (16 atoms, 1,024 k-points, spin-polarised): 9.7 min on 16 vCPUs (Intel Xeon).", "r²SCAN single point with electric field gradients on a coarser k-mesh as a check (16 atoms, 480 k-points, spin-polarised): 2.9 min on 16 vCPUs (Intel Xeon).", "r²SCAN single point (16 atoms, 1,200 k-points, spin-polarised): 7.4 min on 16 vCPUs (Intel Xeon).", "Together these used 5.3 vCPU-hours."]}}